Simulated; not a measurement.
{"formula": "Sc", "space_group": "P6_3/mmc", "property": "relaxed structure and formation energy", "method": {"name": "r²SCAN", "program": "dft", "known_error": "On elements in our tests, it missed measured volumes by 1.5% on average."}, "notes": ["A learned potential took the relaxation's first steps, and DFT finished it. No distortion of lower symmetry was looked for, except any that an order of spins or orbitals brings, so the crystal may be unstable against one.", "The hull is built from a list of measured and predicted phases of these elements, in the same method. Most of those were relaxed by a learned potential and then loosely by DFT, which in a few left the potential's cell as it was.", "In our tests the cohesive energies of 22 transition metals missed by 0.4 eV per atom on average, and a compound carries its elements' errors in proportion.", "The states at the Fermi level are averaged over about 0.1 eV.", "r²SCAN can give a metal moments that are too large, or that the real one lacks, and can choose the wrong order."], "structure": {"cell": {"a": 3.287, "c": 5.333}, "sites": [["Sc", "2c", "1/3", "2/3", 0.25]], "relaxed_in": "r²SCAN", "before_relaxation": {"source": "a measured one from the Crystallography Open Database", "space_group": "P6_3/mmc", "cell": {"a": 3.309, "c": 5.268}, "sites": [["Sc", "2c", "1/3", "2/3", 0.25]]}}, "values": {"formation_energy_eV_per_atom": 0.0, "energy_above_hull_meV_per_atom": 0, "cohesive_energy_eV_per_atom": 4.03, "band_gap_eV": 0.0, "states_at_fermi_level_per_eV_per_atom": 0.84, "unenhanced_sommerfeld_coefficient_mJ_per_K2_per_mol_of_atoms": 1.98, "density_g_per_cm3": 2.99, "volume_Å3_per_atom": 24.95, "magnetic_order": "ferromagnetic", "kind_of_order_is_decided_in_this_method": true, "net_moment_μB_per_formula_unit": 0.68, "dimensions_of_bonding": 3, "is_polar": false, "nearest_neighbours_Å": {"Sc–Sc": 3.27}, "neighbours": {"Sc": "12 Sc (6 at 3.27 and 6 at 3.29 Å) [anticuboctahedron]"}}, "measured": ["Measured at an unlisted temperature: a = 3.309 Å and c = 5.268 Å (Saw et al., Physical Review B, 1983; COD 9011704). The relaxed volume is 0.1% smaller.", "The measured bulk modulus is 56.6 GPa (quoted by Wikipedia).", "The measured isotropic shear modulus is 30.6 GPa, at room temperature, from single-crystal elastic constants (assessed by Tromans, International Journal of Research and Reviews in Applied Sciences, 2011).", "The measured isotropic Young's modulus is 77.6 GPa, at room temperature, from single-crystal elastic constants (assessed by Tromans, International Journal of Research and Reviews in Applied Sciences, 2011).", "The measured isotropic Poisson's ratio is 0.268, at room temperature, from single-crystal elastic constants (assessed by Tromans, International Journal of Research and Reviews in Applied Sciences, 2011).", "The measured Debye temperature is 360 K (quoted by Chen and Sundman, Acta Materialia, 2001).", "The measured heat capacity is 25.5 J/(K·mol of atoms), at 298.15 K (quoted by the CRC Handbook of Chemistry and Physics, 2000).", "The measured standard entropy is 34.6 J/(K·mol of atoms), at 298.15 K (quoted by the CRC Handbook of Chemistry and Physics, 2000).", "The measured linear thermal expansion is 10.2 × 10⁻⁶/K, at room temperature, on a polycrystal (quoted by Wikipedia).", "The measured highest zone-centre phonon that isn't an LO mode is 230 cm⁻¹, the longitudinal optic mode, by inelastic neutron scattering (quoted by Bose, arXiv:0711.1543, 2007).", "The measured Sommerfeld coefficient is 10.34 mJ/K² per mole of formula units (quoted by Krnel et al., Materials, 2022).", "The measured work function is 3.5 ± 0.15 eV, at room temperature, by photoelectric yield, on a polycrystalline film (Eastman, Physical Review B, 1970).", "The measured quadrupole coupling of its Sc atoms is 2.02 MHz, for ⁴⁵Sc, at 293 K, by nuclear magnetic resonance, on a polycrystal (quoted by Vianden, in a table of electric field gradients in metals).", "The measured elastic constants are C₁₁ = 98.6 GPa, C₁₂ = 44.8 GPa, C₁₃ = 29.5 GPa, C₃₃ = 106.2 GPa and C₄₄ = 27.5 GPa, at room temperature, on a single crystal (quoted by Yousefpour and Bhattacharya, arXiv:2612.09144, 2026).", "Measured: Sommerfeld coefficient 10.7 mJ/(K²·mol of atoms) (low-temperature calorimetry).", "Measured: Sommerfeld coefficient 10.8 mJ/(K²·mol of atoms) (low-temperature specific heat).", "Measured: cohesive energy 377.8 kJ/mol, or 3.916 eV per atom (heat of sublimation).", "Measured: cohesive energy 376 kJ/mol (sublimation enthalpy).", "Measured: cohesive energy 3.93 eV per atom.", "Measured: density 3 g/cm³ (298 K).", "Measured: density 2.99 g/cm³ (α, 293 K).", "Measured: density 2.989 g/cm³ (hexagonal).", "Measured: volume 24.97 Å³/atom (diffraction).", "Measured: volume 25.00 Å³/atom (diffraction)."], "notes_on_the_results": {"notes": ["The formation energy is relative to hcp Sc (ferromagnetic in r²SCAN, unlike the real metal; the moments lower it by about 40 meV per atom).", "Learned potentials relaxed some other structures of this formula and put them higher, and DFT didn't calculate them. The nearest are in space groups Fm-3m and Im-3m, and are estimated to lie about 80 and 95 meV per atom higher.", "The relaxed crystal is itself among the listed phases, one from the Materials Project, and the Materials Project or the COD lists a sample in its space group."]}, "run_times": {"relaxation_and_ground_state": ["r²SCAN single point, 9 runs: from 2 s (2 atoms, 245 k-points, spin-polarised) to 22 s (4 atoms, 784 k-points, spin-polarised, light settings) on 4 vCPUs, summing to 85 s.", "r²SCAN single point, 2 runs (spin-polarised, light settings): 18 s (4 atoms, 784 k-points) and 37 s (8 atoms, 384 k-points) on 16 vCPUs.", "r²SCAN relaxation (2 atoms, 2,250 k-points, spin-polarised, 4 steps): 19 s on 4 vCPUs (AMD EPYC).", "r²SCAN relaxation, 4 runs (spin-polarised): from 12 s (4 atoms, 484 k-points, 4 steps) to 18 s (4 atoms, 2,800 k-points, 3 steps) on 16 vCPUs, summing to 60 s.", "r²SCAN single point with band energies (2 atoms, 5,600 k-points, bands at 326 k-points, spin-polarised): 42 s on 4 vCPUs (Intel Xeon).", "Together these used 40 vCPU-minutes."]}}